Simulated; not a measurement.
{"formula": "Li2ScIrO6", "space_group": "P2_1/c", "property": "Bader charges", "method": {"name": "r²SCAN, with Bader's analysis of the density", "program": "our DFT code", "known_error": "In our tests on over 100 crystals, our DFT code's and VASP's mean charges of an element differed by 0.01 e in the median, and by about 0.3 e at most, in perchlorates, where our DFT code's match a calculation with all the electrons."}, "notes": ["Sites are numbered by element in the order of the structure's list, and are given only where an element's atoms differ by 0.05 e or more.", "A Bader charge is not an oxidation state: in a salt it's usually smaller, and in an alloy it also counts how the atoms share the space.", "Our own script averages the atoms' charges, and gives any maximum of the density on a bond between two like atoms of a non-metal or metalloid to those atoms.", "Electrons between the atoms, as in an electride, count as an atom's unless the density has a maximum there.", "The values leave out spin–orbit coupling.", "The remaining notes are on the crystal's structure and ground state.", "Without a U, r²SCAN can turn an insulating oxide or halide with moments into a metal.", "The magnetic orders were compared without spin–orbit coupling, which is strong on Ir, and can change which is lowest.", "r²SCAN can give a metal moments that are too large, or that the real one lacks, and can choose the wrong order."], "values": {"mean_charges_e": {"Li": 0.91, "Sc": 2.11, "Ir": 2.47, "O": -1.07}, "charges_of_unlike_sites_e": {"O1": -1.1, "O2": -1.06, "O3": -1.04}, "mean_basin_volumes_Å3": {"Li": 3.2, "Sc": 8.3, "Ir": 10.0, "O": 12.9}}, "structure": {"cell": {"a": 5.154, "b": 5.293, "c": 9.072, "beta": 124.32}, "sites": [["Li", "4e", 0.2384, 0.0288, 0.7466], ["Sc", "2a", 0, 0, 0], ["Ir", "2d", 0.5, 0, 0.5], ["O", "4e", 0.1452, 0.0538, 0.2627], ["O", "4e", 0.2475, 0.6661, 0.0594], ["O", "4e", 0.4121, 0.1907, 0.0664]], "relaxed_in": "r²SCAN", "starting_structure": "a calculated one from the Alexandria database"}, "ground_state": {"method": "r²SCAN", "program": "our DFT code", "energy_above_hull_meV_per_atom": 84, "magnetic_order": "antiferromagnetic"}, "run_times": {"this_property": ["Our DFT code, r²SCAN single point with Bader charges (40 atoms, 240 k-points, spin-polarised): 91 s on 16 vCPUs (Intel Xeon)."]}}